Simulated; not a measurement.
{"formula": "La7Pt2In2", "space_group": "Imm2", "property": "plasma frequency and Fermi velocity", "method": {"name": "r²SCAN", "program": "The DFT code and BoltzTraP2 26.3.1", "known_error": "In our tests on 28 metals, its plasma frequencies missed the measured ones by 13% in the median and were mostly too high, most of all in the magnets Fe and FeSn, at 1.7 and 2.6 times the measured."}, "notes": ["BoltzTraP2 interpolated the bands from 1202 irreducible k-points. The sums over the Fermi surface are at 300 K, without spin–orbit coupling. The plasma frequency is Drude's, unscreened. All electrons are taken to have one mean free path λ, which isn't calculated. Correlations that make electrons heavier are left out.", "These are the figures of the magnetic order that is given, and can change much with that order."], "caution": "The crystal's structure or ground state is in some doubt; see the notes after the results.", "values": {"plasma_frequency_eV": 1.87, "rms_fermi_velocity_1e5_m_per_s": 2.03, "resistivity_times_mean_free_path_1e-16_ohm_m2": 31.3, "lowest_plasma_frequency_eV": 1.25, "highest_plasma_frequency_eV": 2.59, "resistivity_times_mean_free_path_along_best_axis_1e-16_ohm_m2": 18.1, "resistivity_times_mean_free_path_along_worst_axis_1e-16_ohm_m2": 59.5}, "structure": {"cell": {"a": 3.934, "b": 16.63, "c": 10.888}, "sites": [["La", "2a", 0, 0, 0], ["La", "4d", 0, 0.1226, 0.4276], ["La", "4d", 0, 0.3132, 0.6253], ["La", "4d", 0, 0.3537, 0.2828], ["Pt", "4d", 0, 0.2389, 0.9337], ["In", "2a", 0, 0, 0.6762], ["In", "2b", 0, 0.5, 0.7493]], "relaxed_in": "r²SCAN", "starting_structure": "a calculated one from the Alexandria database"}, "ground_state": {"method": "r²SCAN", "program": "dft", "energy_above_hull_meV_per_atom": 80, "magnetic_order": "antiferromagnetic"}, "notes_on_the_results": {"notes": ["The plasma frequency is 2.59 eV along a, 1.48 along b and 1.25 along c, with a root mean square of 1.87. On their own k-mesh, these sums have 1.05 states per eV and atom at the Fermi level.", "The resistivity times λ is 18.1 × 10⁻¹⁶ Ω m² along a, 42.1 along b and 59.5 along c, with a harmonic mean of 31.3.", "The remaining notes are on the crystal's structure and ground state.", "DFT often gives a metal weak moments that the real one lacks, so this one's may not be real."]}, "run_times": {"this_property": ["r²SCAN single point with band energies, 8 runs (11 atoms, 324 k-points, spin-polarised): from 2.7 min (bands at 320 k-points) to 6.9 min (bands at 464 k-points) on 16 vCPUs, summing to 34 min.", "BoltzTraP2, band interpolation and Boltzmann transport, 4 runs (11 atoms, 20 bands): from 5 s (62 irreducible k-points) to 11 s (1,202 irreducible k-points) on 4 vCPUs (AMD EPYC), summing to 26 s.", "Together these used 9.2 vCPU-hours."]}}